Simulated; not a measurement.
{"formula": "CoAu2Zn8", "space_group": "Immm", "property": "Mössbauer parameters", "of": {"nucleus": "197Au"}, "method": {"name": "r²SCAN", "program": "dft", "known_error": "Those of linear gold(I) were 11 to 38% too small, and those of square-planar gold(III) up to 1.9 mm/s off, most of all where the measured one is near zero. These runs use the DFT code's usual PAW data, as the ground state did."}, "notes": ["The hyperfine field rests on the calculated magnetic order, leaves out its orbital and dipolar parts, which can be as large, and isn't given as a value. It has hardly been tested at this nucleus, and may be several times off.", "Spin–orbit coupling is left out, which can move the gradients at and beside Au. In our tests it moved some heavy elements' by next to nothing, and Bi's in Bi₂Se₃ by over half.", "The gradients are those of the magnetic state, whose order, uneven filling of the orbitals or slight distortion can give a site a gradient or an asymmetry that the structure's symmetry forbids.", "The line was fitted to shifts from −1.47 to +2.45 mm/s, so one outside that range may be further off.", "The remaining notes are on the crystal's structure and ground state.", "r²SCAN puts the magnetic metals Cr, Fe and Co too low in energy beside many of their compounds, so one that has been made can seem unstable, most of all where that element is among its competing phases.", "r²SCAN can give a metal moments that are too large, or that the real one lacks, and can choose the wrong order."], "caution": "The crystal's structure or ground state is in some doubt; see the notes after the results.", "values": {"sites": {"Au": {"isomer_shift_mm_per_s": null, "quadrupole_splitting_mm_per_s": 1.26, "Vzz_1e21_V_per_m2": 11.4, "asymmetry": 0.47, "Vzz_axis": "at 42° to its shortest bond (to Zn)", "contact_hyperfine_field_T": null}}}, "structure": {"cell": {"a": 4.223, "b": 7.022, "c": 10.84}, "sites": [["Co", "2a", 0, 0, 0], ["Au", "4i", 0, 0, 0.2893], ["Zn", "4h", 0, 0.1983, 0.5], ["Zn", "4j", 0.5, 0, 0.1376], ["Zn", "8l", 0, 0.2932, 0.1363]], "relaxed_in": "r²SCAN", "starting_structure": "a calculated one from the Alexandria database"}, "ground_state": {"method": "r²SCAN", "program": "dft", "energy_above_hull_meV_per_atom": 33, "magnetic_order": "antiferromagnetic"}, "notes_on_the_results": {"notes": ["The parameters are for atoms at rest. Velocities are for the γ ray of 77.3 keV. The splitting has the sign of eQVzz, for the ground level's tabulated quadrupole moment Q of +547 mb (Stone, IAEA, INDC(NDS)-0833, 2021).", "At Au the isomer shift comes out as +3.29 mm/s.", "At Au the calculation gives a contact hyperfine field of size 2.9 T.", "By Löwdin's projections in the DFT code, Au's d orbitals hold 9.76 electrons, and dxy + dx²−y² − (dxz + dyz)/2 − dz² is −0.02, with z along the axis of Vzz. These counts move charge from anions to cations, so they compare only between sites with like neighbours, and to about 0.03 electron. A positive imbalance makes Vzz more positive, but uneven p orbitals, which aren't counted, often outweigh it.", "The isomer shift is against a source in Pt, from the density at the nucleus by a straight line that is fitted to the measured shifts of 12 sites. It misses those by nearly a fifth of their range, so the shift isn't given as a value.", "The remaining notes are on the crystal's structure and ground state.", "In its magnetic order, a distortion strains the crystal by up to 2.3% and shifts atoms by up to 0.10 Å, which is averaged out in the structure that is given."]}, "run_times": {"this_property": ["r²SCAN single point with electric field gradients (22 atoms, 576 k-points, spin-polarised): 3.6 min on 16 vCPUs (Intel Xeon).", "r²SCAN single point with electric field gradients on a coarser k-mesh as a check (22 atoms, 288 k-points, spin-polarised): 2.3 min on 16 vCPUs (Intel Xeon).", "r²SCAN single point (22 atoms, 288 k-points, spin-polarised): 3.1 min on 16 vCPUs (AMD EPYC).", "Together these used 2.4 vCPU-hours."]}}